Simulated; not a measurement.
{"material": "amorphous SiO₂/largely crystalline HfO₂ with an oxide layer of 75% Th and 25% Mg", "family": "dipole layers between amorphous silica and largely crystalline hafnia", "design": {"dopant": "Th", "codopant": "Mg", "share": 25}, "added_cations_1e14_per_cm2": {"Mg": 1.81, "Th": 5.44}, "method": "Learned potentials made this structure. NEP89 quenched the two films, and PET-MAD relaxed them, and then, with every mass set to 25 u, melted the middle of the stack at 5000 K, held it at 3200 K for 4.5 ps, cooled it to 1400 K in 9 ps and then to 100 K, and relaxed it. r²SCAN at 500 eV (PAW, Γ point, dipole correction) then relaxed it for up to 12 steps, towards 0.12 eV/Å. Atoms tagged 0 stayed where the potentials put them, and those tagged 2 moved as one body. The undoped stacks' and crystalline oxides' values were calculated beforehand in the DFT code, with the same PAW files. A threshold shift is the vacuum step of a blank, which is the same stack with a layer of HfO₂, less this stack's.", "check_against_measurements": "This method missed its check: for six elements, differences between mean shifts were 0.32 V off, where 0.25 was allowed and predicting no change gives 0.44. That supports a large change's direction, and not its size. The other quantities are unchecked. No measured shift was compared for Th.", "limits": "There is no silicon channel, gate metal or fixed charge, and the layer was put at the interface by hand. The potentials have no explicit long-range electrostatics. PET-MAD's energies favour large dipoles more than r²SCAN's do, so it probably exaggerates differences between layers. The slab's free faces can set its gap. The melt's height is fixed by an assumed volume for each oxide, which the added thickness mostly repeats.", "note": "This is one small glass. Its step scatters from glass to glass by 0.6 to 1.2 V, depending on the layer, so only the mean of many is a prediction. A state's shares are as the DFT code divides it among the atoms, and another division would give other shares.", "zero_of_the_shifts": "The blank only adds HfO₂ to HfO₂, which should shift nothing, yet its vacuum step lies 0.26 ± 0.05 V from that of the stack with no layer, for an unknown cause. So the zero of these shifts is unsure by about that much, and those from the blank were mostly more negative than the measured ones.", "threshold_shift_of_all_cells_V": {"mean": -0.426, "standard_error": 0.066, "cells": 126, "mean_from_the_stack_with_no_layer": -0.151}, "r2SCAN": {"vacuum_step_hafnia_less_silica_eV": -1.4, "slab_gap_eV": 4.189, "highest_filled_state_shares": {"O": 0.95, "Si": 0.02, "Hf": 0.01, "Th": 0.02, "Mg": 0.0}, "lowest_empty_state_shares": {"O": 0.41, "Si": 0.01, "Hf": 0.37, "Th": 0.21, "Mg": 0.0}, "threshold_shift_V": 0.11, "largest_force_left_eV_per_angstrom": 0.091, "dopants": {"Mg": {"effective_coordination_number": 5.2, "oxygen_bond_angstrom": 2.077, "share_of_its_oxygens_on_Si": 0.55, "share_of_its_oxygens_on_Hf": 0.64}, "Th": {"effective_coordination_number": 5.26, "oxygen_bond_angstrom": 2.327, "share_of_its_oxygens_on_Si": 0.61, "share_of_its_oxygens_on_Hf": 0.36}}, "Si_O_Si_bridges": 38, "oxygens_on_one_Si": 20, "O_O_bonds": 0}, "structure_from_the_learned_potentials": {"cell_angstrom": [10.5, 10.5, 29.0], "elements": "O O O Si O Si Si Si Si O O O Si O O Si O O Si O Si O O Si O Si O Si O Si O O O O O Si O O Si O Si O O O O O O Si O O O O O O O Si O Si Si Si Si O Si O O O O O Si O O O O Hf O Hf Hf O O O O O O O O O Hf Hf O O O Hf O Hf O O O O Hf O Hf O O O Hf O Hf Hf O O O O Hf Hf Hf O Hf Hf O Hf O O O Hf Hf Hf O O O Hf O Hf O O O O O O O O Hf O O O Th Th O O O O O Th Th O O Th O O Th O O O Mg Mg O O", "tags": "1010011110010111110000110000100011111101010100100001000111101011010101002212212212222111212111222221221121112122122111121111221212211121211112221111111111111111111111", "positions_angstrom": [[3.07, 5.31, 9.982], [8.64, 5.703, 7.511], [1.794, 9.71, 9.077], [5.654, 4.928, 6.701], [6.681, 10.021, 8.811], [5.402, 0.463, 8.766], [7.138, 7.012, 15.398], [2.54, 4.332, 15.142], [1.712, 4.869, 9.224], [6.353, 4.644, 8.148], [8.553, 8.902, 7.393], [2.882, 2.97, 11.694], [1.719, 0.686, 8.492], [5.472, 1.766, 12.876], [8.726, 6.207, 11.702], [8.269, 10.235, 11.647], [5.216, 1.26, 10.168], [0.6, 2.081, 12.263], [2.967, 1.622, 5.923], [2.766, 3.223, 5.612], [8.082, 9.222, 8.89], [2.188, 3.916, 7.981], [8.35, 7.838, 9.729], [1.395, 2.694, 11.005], [8.873, 7.211, 5.364], [7.969, 4.474, 8.358], [9.904, 9.843, 5.352], [2.728, 4.519, 6.566], [8.74, 0.653, 12.897], [0.227, 0.651, 5.893], [0.451, 7.987, 6.734], [4.494, 1.259, 5.43], [6.272, 5.016, 11.612], [8.783, 10.269, 10.072], [8.259, 4.397, 9.916], [3.072, 8.754, 8.973], [0.817, 4.047, 10.305], [8.873, 8.77, 12.193], [8.563, 2.838, 5.97], [2.415, 6.608, 12.375], [8.208, 5.837, 5.94], [6.639, 10.188, 11.676], [2.876, 1.287, 7.517], [1.551, 1.624, 9.788], [8.455, 3.114, 7.584], [5.592, 3.574, 5.836], [0.407, 8.053, 15.292], [9.53, 8.482, 6.18], [0.432, 0.506, 7.509], [6.58, 5.996, 5.893], [1.726, 0.815, 5.231], [3.084, 8.089, 10.446], [4.114, 5.325, 6.827], [0.811, 6.047, 8.52], [7.326, 1.817, 5.555], [9.24, 7.58, 11.093], [6.349, 0.018, 14.805], [1.853, 7.881, 11.499], [5.913, 1.584, 14.475], [1.43, 6.865, 7.268], [5.31, 0.634, 11.686], [1.761, 5.754, 6.117], [7.885, 4.834, 11.45], [8.508, 3.795, 12.504], [8.563, 4.352, 5.284], [4.285, 9.758, 8.584], [5.712, 1.647, 7.668], [3.92, 10.428, 12.005], [5.797, 2.002, 6.098], [0.36, 7.607, 10.883], [2.737, 7.598, 7.898], [9.898, 2.016, 5.589], [8.23, 2.962, 21.956], [9.704, 9.96, 23.34], [5.655, 7.439, 14.779], [9.706, 2.961, 23.34], [1.866, 8.21, 22.237], [9.633, 9.766, 17.833], [0.5, 4.709, 23.708], [2.98, 6.46, 21.953], [7.276, 8.345, 16.408], [5.701, 6.462, 21.759], [8.559, 1.212, 23.769], [3.307, 4.711, 23.767], [8.228, 6.464, 21.956], [9.67, 1.42, 19.249], [5.861, 3.065, 19.648], [5.165, 9.238, 15.813], [0.499, 8.211, 23.711], [6.813, 5.581, 16.101], [5.7, 9.961, 21.759], [5.689, 9.848, 19.604], [7.374, 2.948, 18.075], [0.274, 6.406, 19.485], [0.453, 2.96, 21.752], [5.748, 1.21, 23.716], [2.982, 2.961, 21.952], [8.559, 8.213, 23.769], [4.454, 2.96, 23.343], [1.677, 3.043, 18.058], [7.117, 1.212, 22.244], [3.306, 1.212, 23.766], [6.517, 1.198, 20.108], [1.625, 4.705, 20.121], [7.118, 4.712, 22.242], [1.948, 9.911, 18.025], [8.288, 8.214, 18.371], [5.656, 6.365, 19.673], [0.45, 9.96, 21.753], [8.548, 7.07, 14.644], [0.451, 6.461, 21.754], [8.56, 4.713, 23.768], [3.019, 8.164, 18.313], [7.115, 8.212, 22.246], [1.869, 4.709, 22.237], [1.559, 1.167, 20.129], [3.052, 4.661, 18.55], [8.257, 4.808, 17.656], [6.952, 4.698, 20.14], [4.45, 9.96, 23.343], [1.674, 8.242, 20.007], [3.721, 5.042, 14.195], [4.462, 6.166, 18.064], [8.348, 1.06, 17.825], [1.868, 1.211, 22.236], [9.704, 6.461, 23.34], [6.927, 8.296, 20.079], [5.748, 4.71, 23.713], [4.449, 4.622, 19.986], [4.451, 6.459, 23.343], [5.703, 2.96, 21.758], [0.478, 9.942, 19.477], [1.38, 5.476, 15.128], [4.43, 8.201, 19.725], [3.306, 8.211, 23.765], [7.144, 10.04, 18.241], [0.499, 1.212, 23.708], [4.592, 9.934, 17.708], [4.311, 2.531, 18.459], [3.464, 9.846, 14.904], [0.472, 2.915, 19.655], [2.978, 9.961, 21.953], [8.228, 9.962, 21.956], [5.747, 8.211, 23.718], [2.37, 0.84, 13.349], [9.319, 9.545, 14.765], [4.579, 1.777, 15.41], [0.556, 0.334, 14.533], [2.043, 2.798, 14.916], [7.105, 2.607, 14.726], [9.3, 4.321, 16.025], [4.08, 4.898, 11.851], [2.361, 7.647, 14.501], [3.415, 4.324, 16.537], [1.867, 6.403, 18.214], [3.048, 1.479, 17.012], [9.587, 6.65, 17.642], [1.704, 9.025, 12.657], [9.248, 2.686, 14.196], [9.725, 4.552, 19.16], [7.215, 6.451, 18.424], [3.625, 7.741, 16.359], [10.109, 6.192, 15.695], [4.797, 5.791, 16.077], [9.695, 8.135, 19.818], [8.9, 1.05, 15.948]]}, "structure_after_r2SCAN": {"cell_angstrom": [10.5, 10.5, 29.0], "elements": "O O O Si O Si Si Si Si O O O Si O O Si O O Si O Si O O Si O Si O Si O Si O O O O O Si O O Si O Si O O O O O O Si O O O O O O O Si O Si Si Si Si O Si O O O O O Si O O O O Hf O Hf Hf O O O O O O O O O Hf Hf O O O Hf O Hf O O O O Hf O Hf O O O Hf O Hf Hf O O O O Hf Hf Hf O Hf Hf O Hf O O O Hf Hf Hf O O O Hf O Hf O O O O O O O O Hf O O O Th Th O O O O O Th Th O O Th O O Th O O O Mg Mg O O", "tags": "1010011110010111110000110000100011111101010100100001000111101011010101002212212212222111212111222221221121112122122111121111221212211121211112221111111111111111111111", "positions_angstrom": [[3.103, 5.303, 9.906], [8.64, 5.703, 7.511], [1.817, 9.72, 9.099], [5.654, 4.928, 6.701], [6.681, 10.021, 8.811], [5.406, 0.461, 8.757], [7.2, 6.741, 15.146], [2.621, 4.088, 14.96], [1.715, 4.869, 9.216], [6.353, 4.644, 8.148], [8.553, 8.902, 7.393], [2.902, 2.899, 11.626], [1.719, 0.686, 8.492], [5.336, 1.537, 12.915], [8.765, 6.125, 11.645], [8.3, 10.136, 11.625], [5.248, 1.248, 10.173], [0.609, 2.028, 12.23], [2.967, 1.622, 5.923], [2.766, 3.223, 5.612], [8.082, 9.222, 8.89], [2.188, 3.916, 7.981], [8.305, 7.808, 9.698], [1.395, 2.684, 10.988], [8.873, 7.211, 5.364], [7.969, 4.474, 8.358], [9.904, 9.843, 5.352], [2.728, 4.519, 6.566], [8.816, 0.518, 12.868], [0.227, 0.651, 5.893], [0.451, 7.987, 6.734], [4.494, 1.259, 5.43], [6.338, 4.926, 11.573], [8.818, 10.228, 10.057], [8.304, 4.323, 9.89], [3.083, 8.749, 8.968], [0.836, 4.062, 10.324], [8.879, 8.662, 12.14], [8.563, 2.838, 5.97], [2.402, 6.461, 12.264], [8.208, 5.837, 5.94], [6.67, 10.109, 11.64], [2.876, 1.287, 7.517], [1.511, 1.63, 9.764], [8.455, 3.114, 7.584], [5.592, 3.574, 5.836], [0.463, 7.782, 15.24], [9.53, 8.482, 6.18], [0.432, 0.506, 7.509], [6.58, 5.996, 5.893], [1.726, 0.815, 5.231], [3.078, 8.019, 10.406], [4.114, 5.325, 6.827], [0.811, 6.047, 8.52], [7.326, 1.817, 5.555], [9.233, 7.498, 11.021], [6.474, -0.237, 14.666], [1.833, 7.744, 11.408], [5.981, 1.332, 14.445], [1.43, 6.865, 7.268], [5.306, 0.494, 11.635], [1.761, 5.754, 6.117], [7.943, 4.745, 11.427], [8.571, 3.697, 12.454], [8.563, 4.352, 5.284], [4.294, 9.752, 8.575], [5.712, 1.647, 7.668], [3.926, 10.226, 11.819], [5.797, 2.002, 6.098], [0.348, 7.524, 10.772], [2.737, 7.598, 7.898], [9.898, 2.016, 5.589], [8.282, 2.62, 21.721], [9.756, 9.619, 23.106], [5.749, 7.24, 14.508], [9.758, 2.619, 23.106], [1.919, 7.869, 22.003], [9.641, 9.438, 17.558], [0.552, 4.367, 23.473], [3.032, 6.119, 21.718], [7.341, 8.041, 16.201], [5.753, 6.121, 21.524], [8.611, 0.87, 23.534], [3.36, 4.369, 23.532], [8.28, 6.122, 21.722], [9.718, 1.048, 19.062], [5.893, 2.737, 19.422], [5.258, 8.977, 15.618], [0.551, 7.87, 23.476], [6.841, 5.324, 15.866], [5.752, 9.619, 21.525], [5.721, 9.519, 19.385], [7.375, 2.649, 17.866], [0.319, 6.074, 19.249], [0.505, 2.618, 21.518], [5.8, 0.868, 23.481], [3.034, 2.619, 21.718], [8.611, 7.871, 23.535], [4.506, 2.618, 23.108], [1.68, 2.714, 17.81], [7.169, 0.87, 22.01], [3.358, 0.87, 23.531], [6.608, 0.868, 19.862], [1.673, 4.352, 19.896], [7.17, 4.37, 22.008], [1.954, 9.515, 17.771], [8.317, 7.894, 18.159], [5.694, 6.049, 19.465], [0.503, 9.618, 21.519], [8.637, 6.798, 14.455], [0.503, 6.12, 21.519], [8.612, 4.372, 23.533], [3.096, 7.789, 18.128], [7.167, 7.87, 22.011], [1.921, 4.367, 22.003], [1.63, 0.82, 19.874], [3.103, 4.298, 18.354], [8.277, 4.513, 17.466], [7.005, 4.368, 19.909], [4.503, 9.618, 23.109], [1.732, 7.894, 19.786], [3.787, 4.869, 14.05], [4.443, 5.901, 17.91], [8.32, 0.776, 17.693], [1.92, 0.869, 22.002], [9.756, 6.12, 23.106], [6.979, 7.978, 19.856], [5.8, 4.368, 23.478], [4.513, 4.314, 19.783], [4.503, 6.118, 23.108], [5.755, 2.618, 21.524], [0.517, 9.599, 19.218], [1.412, 5.176, 14.92], [4.474, 7.875, 19.57], [3.358, 7.869, 23.53], [7.148, 9.708, 17.999], [0.551, 0.87, 23.474], [4.594, 9.592, 17.553], [4.275, 2.232, 18.324], [3.548, 9.603, 14.737], [0.503, 2.577, 19.421], [3.031, 9.619, 21.718], [8.28, 9.62, 21.722], [5.799, 7.869, 23.483], [2.362, 0.621, 13.17], [9.42, 9.326, 14.784], [4.755, 1.44, 15.522], [0.69, 0.12, 14.546], [2.225, 2.534, 14.716], [7.142, 2.398, 14.596], [9.355, 4.067, 15.876], [4.142, 4.79, 11.736], [2.389, 7.416, 14.388], [3.476, 4.091, 16.356], [1.886, 6.059, 17.981], [3.039, 1.086, 16.865], [9.608, 6.324, 17.471], [1.659, 8.858, 12.591], [9.309, 2.492, 14.086], [9.762, 4.203, 18.946], [7.219, 6.144, 18.193], [3.768, 7.424, 16.148], [10.156, 5.914, 15.523], [4.848, 5.554, 15.896], [9.754, 7.835, 19.587], [8.933, 0.858, 15.858]]}, "run_times": ["melt and quench of 2 cells with the learned potential PET-MAD, 64 runs (166 atoms): 3,061 to 6,061 s each on 4 vCPUs (AMD EPYC, Intel Xeon).", "r²SCAN relaxation, 127 runs (166 atoms): 162 to 914 s each on 16 vCPUs (AMD EPYC, Intel Xeon).", "HSE06 single point, 4 runs (166 atoms): 492 to 948 s each on 16 vCPUs (AMD EPYC, Intel Xeon)."]}